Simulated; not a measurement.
{"formula": "ZrTaGaC", "space_group": "P-6m2", "property": "electric field gradients and quadrupole couplings", "method": {"name": "r²SCAN", "program": "dft", "known_error": "In our tests on 74 crystals, 83 quadrupole couplings of various elements lay typically 10% from the measured ones, and within 25% four times in five, though small ones can be far off."}, "notes": ["The gradients are for atoms at rest. Vzz is the tensor's principal value of largest size. A coupling is the size of eQVzz/h, for the isotope's tabulated quadrupole moment Q (Stone, IAEA, INDC(NDS)-0833, 2021). A site's number counts its element's sites in the structure's order.", "Spin–orbit coupling is left out, which can move the gradients at and beside Ta. In our tests it moved some heavy elements' by next to nothing, and Bi's in Bi₂Se₃ by over half."], "caution": "Some of these results are doubtful; see the notes after them.", "structure": {"cell": {"a": 3.204, "c": 13.848}, "sites": [["Zr", "2g", 0, 0, 0.3348], ["Ta", "2h", "1/3", "2/3", 0.153], ["Ga", "1a", 0, 0, 0], ["Ga", "1d", "1/3", "2/3", 0.5], ["C", "2i", "2/3", "1/3", 0.2383]], "relaxed_in": "r²SCAN", "starting_structure": "a calculated one from the Open Quantum Materials Database"}, "values": {"sites": {"Zr": {"Vzz_1e21_V_per_m2": 3.14, "asymmetry": 0.0, "isotope": "91Zr", "quadrupole_coupling_size_MHz": 13.4, "highest_NQR_line_MHz": 4.01}, "Ta": {"Vzz_1e21_V_per_m2": 3.75, "asymmetry": 0.0, "isotope": "181Ta", "quadrupole_coupling_size_MHz": 287, "highest_NQR_line_MHz": 61.6}, "Ga1": {"Vzz_1e21_V_per_m2": -13.9, "asymmetry": 0.0, "Vzz_axis": "along c", "isotope": "69Ga", "quadrupole_coupling_size_MHz": 57.6, "highest_NQR_line_MHz": 28.8}, "Ga2": {"Vzz_1e21_V_per_m2": -15.7, "asymmetry": 0.0, "Vzz_axis": "along c", "isotope": "69Ga", "quadrupole_coupling_size_MHz": 64.8, "highest_NQR_line_MHz": 32.4}, "C": {"Vzz_1e21_V_per_m2": 0.06, "asymmetry": 0.0}}}, "ground_state": {"method": "r²SCAN", "program": "dft", "energy_above_hull_meV_per_atom": 46, "magnetic_order": "none"}, "notes_on_the_results": {"notes": ["By Löwdin's projections, Ga1's p orbital along the axis of Vzz holds 1.03 electrons, and the two across it 0.66 each on average; Ga2's p orbital along the axis of Vzz holds 1.04 electrons, and the two across it 0.64 each on average. These counts move charge from anions to cations, so they compare only between sites with like neighbours, and to about 0.03 electron. In our tests such counts followed large changes of a gradient, but not always those of about 10%.", "At Zr, Ta and C, a coarser mesh of k-points may change the gradient by up to a quarter, or by 0.04 × 10²¹ V/m² where it is small."]}, "run_times": {"this_property": ["r²SCAN single point with electric field gradients (8 atoms, 3,750 k-points): 17 s on 16 vCPUs (AMD EPYC).", "r²SCAN single point with electric field gradients (8 atoms, 2,000 k-points): 56 s on 4 vCPUs (Intel Xeon).", "r²SCAN single point (8 atoms, 900 k-points): 49 s on 4 vCPUs (Intel Xeon).", "Together these used 12 vCPU-minutes."]}}